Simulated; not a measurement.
{"formula": "Ra2PdO3", "space_group": "Immm", "property": "refractive index and optical absorption", "method": {"name": "r²SCAN by independent particles, moved to HSE06's gap, without excitons, local fields, phonons or spin–orbit coupling", "program": "dft", "known_error": "In our tests on 54 crystals with direct gaps over 1.2 eV, it missed the refractive index measured below the gap by 3% on average, while Abbe numbers were about a quarter too high, and absorption near the edge was often only half the measured."}, "notes": ["The onsets share the error of HSE06's gap. We have no test on such crystals, and in our tests on nine compounds of Pd, Pt or Ir without moments, none an oxide, fluoride or chloride, HSE06 missed the measured gap by 0.3 eV on average, either way.", "Coordinates of k are in the reciprocal axes of the conventional cell.", "The remaining notes are on the crystal's structure and ground state.", "Nearly all the compounds of Ra from which the hull is built are copies of like elements' compounds, so a missing competing phase is likelier than usual."], "caution": "Some of these results are doubtful; see the notes after them.", "structure": {"cell": {"a": 4.002, "b": 4.154, "c": 13.623}, "sites": [["Ra", "4i", 0, 0, 0.3554], ["Pd", "2a", 0, 0, 0], ["O", "2d", 0.5, 0, 0.5], ["O", "4i", 0, 0, 0.1515]], "relaxed_in": "r²SCAN", "starting_structure": "a guess, made by putting other elements into another crystal's structure, with its cell estimated from like compounds, by learned potentials and a fit to DFT's volumes"}, "values": {"refractive_index_at_long_wavelengths": 2.21, "electronic_permittivity": 4.89, "refractive_index_at_589_nm": 2.33, "refractive_index_at_589_nm_by_polarisation": {"along a": 2.13, "along b": 2.4, "along c": 2.45}, "birefringence_at_long_wavelengths": 0.243, "birefringence_at_589_nm": 0.317, "abbe_number": null, "onset_of_direct_absorption_at_1_per_μm_eV": 2.91, "onset_above_band_gap_eV": 1.46, "onset_of_direct_absorption_at_10_per_μm_eV": 3.31, "direct_absorption_at_589_nm_per_μm": 0.0062, "efficiency_of_an_ideal_solar_cell_0.5_μm_thick_by_direct_absorption_percent": 3.2}, "ground_state": {"method": "r²SCAN", "program": "dft", "energy_above_hull_meV_per_atom": 0, "magnetic_order": "none"}, "notes_on_the_results": {"notes": ["Every transition is moved up by 1.30 eV, which makes the least direct gap 2.03 eV, as in HSE06. The band gap in HSE06 is 1.44 eV, and without phonons nothing is absorbed between the two.", "The transition across r²SCAN's least direct gap, at the zone-boundary point k = (0, 0, 1), is forbidden or nearly so: its Kane energy 2|p|²/m is under 0.01 eV. The first transition at that point whose mean Kane energy is 1 eV or more lies 2.86 eV higher.", "Direct absorption that is under 1 per μm, but can still matter in a thick piece, begins at the least direct gap of 2.03 eV.", "Some polarisation reaches 1 per μm at 2.87 eV, and at 3.34 eV all of them do, a spread of 0.47 eV. By axis, it is first reached at 3.34 eV along a, 2.89 eV along b and 2.87 eV along c.", "Up to 9 eV, the mean ε₂, smoothed by 0.1 eV, has peaks of 3.6 at 3.6 eV, 3.0 at 4.5 eV and 6.3 at 6.5 eV.", "Light of 589 nm lies above the direct gap, so the index there is the real part of a complex one, which we haven't tested and which can change fast with the wavelength. The mean index rises by 0.1167 from 656 to 486 nm, for an Abbe number of 11.4, which doesn't count, since the crystal absorbs at or near those wavelengths.", "Sunlight (AM1.5G) offers 31.2 mA/cm² above the band gap of 1.44 eV, of which a film 500 nm thick on a mirror, with no reflection at its front, absorbs 3.2 by direct transitions. With only the radiative loss of a perfect absorber with that gap, a film's efficiency would be 3.2%. With so indirect a gap a real film also absorbs with a phonon's help, as silicon does, and could be far more efficient. That is as uncertain as the absorption near the edge.", "The shift exceeds the gap that it corrects, so the strength of the absorption near the edge is uncertain.", "The remaining notes are on the crystal's structure and ground state.", "In r²SCAN, a gap as narrow as this crystal's is often half the real one, or less."]}, "run_times": {"this_property": ["HSE06 single point with band energies (6 atoms, 147 k-points, bands at 6 k-points): 30 s on 16 vCPUs (Intel Xeon).", "r²SCAN single point with independent-particle optics, 2 runs (6 atoms, 288 k-points): 28 s (1 k-point for the optics, 24 empty bands) and 5.8 min (38 empty bands, k·p interpolation between the k-points) on 4 vCPUs (Intel Xeon).", "Together these used 33 vCPU-minutes."]}}